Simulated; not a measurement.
{"formula": "SrCaO2", "space_group": "R-3m", "property": "band gap under pressure", "method": {"name": "r²SCAN, from cells of slightly less and more volume with the shape and atoms relaxed, at 0 K", "program": "dft", "known_error": "In our tests of r²SCAN on nine mostly stiff crystals without moments, the gap's dE/d ln V was on average 1.0 eV from the measured one and its dE/dP 7 meV per GPa, though a soft crystal's error per GPa can be many times that."}, "notes": ["The remaining notes are on the crystal's structure and ground state.", "The gap in r²SCAN is typically 20 to 30% too narrow, by our tests."], "caution": "Some of these results are doubtful; see the notes after them.", "values": {"gap_slope_with_pressure_meV_per_GPa": -5.0, "gap_slope_with_log_volume_eV": 0.52, "least_direct_gap_slope_with_log_volume_eV": 0.95, "hydrostatic_bulk_modulus_GPa": 104}, "structure": {"cell": {"a": 3.517, "c": 17.289}, "sites": [["Sr", "3a", 0, 0, 0], ["Ca", "3b", 0, 0, 0.5], ["O", "6c", 0, 0, 0.2452]], "relaxed_in": "r²SCAN", "starting_structure": "a calculated one from the Alexandria database"}, "ground_state": {"method": "r²SCAN", "program": "dft", "energy_above_hull_meV_per_atom": 28, "band_gap_eV": 3.9, "magnetic_order": "none"}, "notes_on_the_results": {"notes": ["With 2% less and more volume (steps of 0.02 in ln V), and the shape and atoms relaxed, the pressure changes by +2.16 and −1.98 GPa, which is a bulk modulus of 104 GPa. Each 1% of volume changes a by 0.34% and c by 0.31%.", "The r²SCAN gap changes by −12 meV when squeezed and by +9 meV when stretched, so dE/d ln V is 0.52 eV and dE/dP is −5.0 meV per GPa.", "The least direct gap changes by −21 meV when squeezed and by +17 meV when stretched, so its dE/d ln V is 0.95 eV and its dE/dP is −9.2 meV per GPa.", "A slope of under 1 eV in the volume is within the method's error, so even its sign is unsure.", "The remaining notes are on the crystal's structure and ground state.", "Learned potentials relaxed some other structures of this formula and put them higher, and DFT didn't calculate them, so one may still be lower."]}, "run_times": {"this_property": ["r²SCAN relaxation in a fixed cell, 5 runs (4 atoms, 784 k-points): from 5 s to 11 s (both of those: 3 steps) on 4 vCPUs (AMD EPYC), summing to 43 s.", "r²SCAN single point with band energies, 3 runs (4 atoms, 196 k-points): from 3 s to 6 s (both of those: bands at 35 k-points) on 4 vCPUs (AMD EPYC), summing to 15 s.", "Together these used 3.9 vCPU-minutes."]}}